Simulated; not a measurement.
{"title": "F• breaking the last Ge–Ge back bond of (*Ge)GeF₃, on Ge(100)-(2×1), with one F on each dimer atom (after 2 F₂)", "sort": "a radical's attack on the last back bond", "process": "chemical etching, by neutral molecules or atoms in a vacuum, with no ions, light or solvent", "equation": "(*Ge)GeF₃ + F(g) → *Ge• + GeF₄(g)", "notation": "A star marks an atom that is bound to the rest of the solid, a dot a dangling bond, and (g) one molecule or atom in the gas.", "surface": "Ge(100)-(2×1), with one F on each dimer atom. It was made from the H-ended face, with F in place of each H. The surface had already been through (*Ge)₂(*GeF)GeF + F₂(g) → (*Ge)₂GeF₂ + *GeF₂. Then came (*Ge)₂GeF₂ + F₂(g) → (*Ge)GeF₃ + *GeF. Each earlier step gave the lowest such product that a search found, whatever its barrier. F84 also leans on Ge49, at 2.2 Å, which the site's formula leaves out.", "molecules": ["F, fluorine atom"], "series": [{"series": "A radical breaks one of a surface atom's bonds (the surface: Ge(100)-(2×1), with one F on each dimer atom; the site: 1; the bond: to *Ge (a back bond); the atom's end groups: F₃; the atom's bonds to the solid: 1; the atom that the radical attacks: the reacting one; the earlier steps: 2 × F₂)", "what_changes": "the etchant", "here": "F"}, {"series": "A radical breaks one of a surface atom's bonds (the etchant: F; the atom's end groups: F₃; the atom's bonds to the solid: 1; the atom that the radical attacks: the reacting one; the earlier steps: 2 × F₂; the kind of bond: one to the solid)", "what_changes": "the surface and its site", "here": "Ge(100)-(2×1), with one F on each dimer atom; site 1; (*Ge)GeF₃; bond to *Ge (a back bond)"}, {"series": "A radical breaks one of a surface atom's bonds (the etchant: F; the surface: Ge(100)-(2×1), with one F on each dimer atom; the site: 1; the atom's end groups at first: F; the atom that the radical attacks: the reacting one; the kind of bond: one to the solid; the earlier steps' gas: F₂)", "what_changes": "the number of earlier steps on that atom, and where an atom has unlike bonds the one that breaks", "here": "2, (*Ge)GeF₃, bond to *Ge (a back bond)"}, {"series": "A radical breaks one of a surface atom's bonds (the etchant: X; the surface: Ge(100)-(2×1), with one X on each dimer atom; the site: 1; the bond: to *Ge (a back bond); the atom's end groups: X₃; the atom's bonds to the solid: 1; the atom that the radical attacks: the reacting one; the earlier steps: 2 × X₂)", "what_changes": "the halogen X", "here": "F"}], "method": {"slab": "The slab was cut from the bulk crystal, with 7 atomic layers and an H-capped back. The lowest 2 layers and their H are held. For this record DFT relaxed all but the 32 held atoms of the slab's 84 (Ge₅₆H₁₆F₁₂), in a periodic cell of 11.31 by 11.31 Å at 90° (1.28 nm²) that is 25 Å high.", "dft": "Plane-wave PAW DFT, with a cutoff of 570 eV (around which the plane waves fade out), a 2×2 mesh of k-points shifted from Γ by 0.5 and 0.5 of a step, Gaussian smearing of 0.01 eV and a dipole correction. Each gas is one molecule in a box, at the same cutoff. Structures were converged on r²SCAN+rVV10's own forces, to 0.03 eV/Å unless a doubt says otherwise, by our optimiser, in which a learned potential only chooses the next point. Each energy is then a single point with a search for lower electronic states, magnetic ones included. The values in HSE06-D3(BJ), rev-vdW-DF2 and RPBE are such single points on r²SCAN+rVV10's structures, and not those methods' own minima or saddles. RPBE has no dispersion term, so can put a state that dispersion binds, as it does a large adsorbed molecule, far too high.", "search": "Paths were searched with the potential PET-MAD (PET-MAD-S 1.6, learned from r²SCAN without spin), with D3(BJ) added. From 1 choice of reacting atoms it relaxed 96 poses with the bonds half made, tried to climb from 2 of them to saddles, and drove the bonds from 10 other starts, and found 4 paths, repeats included. 3 of the lowest paths were then tried in DFT. A path, or another reaction altogether, may exist. Beside those counts, a second search from 21 new starts, with another learned potential, offered DFT one further path. Paths that begin after some other reaction were refused. That was so for 7 of the first search's tries, so another reaction may come first. The lowest product was also sought by a second search, from new starts. In a further try DFT led the etchant to the bond along 5 open lines, which PET-MAD had helped to choose. On a line, one of the etchant's atoms was held near points 0.2 Å apart while the rest relaxed roughly, and was then let go. Saddles were sought freely from the humps of any line that ended as asked. Of 5 starts, 5 gave the step's new bonds with no other change, and none took the etchant to another atom or bond. That gave no whole path that could be used.", "zero_point_terms": "They are harmonic, from the vibrations of 10 atoms at and around the reacting bonds, with all the others held.", "warnings": "The optimiser's points go through the program's interface for dynamics, which can warn of a trajectory's energy whenever the search jumps to an unrelated structure. A real change of electronic state at a given structure shows against its single point, and is then listed as a doubt."}, "known_errors": ["For five abstractions of H from silanes and germane by H or Br atoms in the gas, whose measured activation energies are 0.03 to 0.22 eV, r²SCAN+rVV10 and HSE06-D3(BJ) gave no barrier, and CCSD(T) on r²SCAN+rVV10's paths was 67% too low, so all missed our mark. The highest step of one atom's removal didn't predict the measured activation energies of eight whole etches of Si and SiO₂, and missed our mark. Three of those, all by halogens or their atoms, had a stage for which no path to a stable product was found, and the other five were off by 0.8 eV on average (about 80%).", "In a random 44 steps with a whole barrier, a harder search from another seed moved that by a mean 0.04 eV (3%), and lowered no highest saddle by over 0.05 eV, but in two it found only a barrier 0.3 or 0.5 eV (5 or 48%) higher. Of eight with a partial or stray path, it lowered one by 1.05 eV (75% of those barriers' mean). Of 11 with no barrier, it gave a saddle in one. ", "Energies are electronic ones, extrapolated to no smearing, with no zero-point, thermal or entropy terms and no spin–orbit coupling. They hold for this slab and coverage, and the slab's size wasn't varied for this case.", "A surface that earlier steps prepared may not be in its lowest form. ", "So the lack of a path doesn't show that this step is hard.", "The earlier steps leave the group in a pit, where its neighbours' new atoms can press on it, and its leaving relieves that strain. "], "doubts": ["Semilocal DFT spreads an unpaired electron too widely, which usually lowers a radical's barriers, and can remove them.", "Some of these results are doubtful; see the notes after them."], "reacting_bonds": {"mechanism_searched": "The radical binds to the reacting Ge atom, and the bond parts. An attack on the bond's other atom is another step.", "where_the_product's_search_began": "directly", "bonds_to_form": ["Ge49–F85"], "bonds_to_break": ["Ge49–Ge41"]}, "outcome": "No path for this step was found, so the barrier is unknown. The search ended thus: “The path has a hump, at which no saddle was found.” The product is the lowest that a separate search with the potential found, relaxed by DFT.", "values": [{"quantity": "barrier", "definition": "No path was found.", "eV": null}, {"quantity": "reaction energy", "definition": "The energy of the products apart less that of the reactants apart. It's negative where the step releases energy.", "eV": {"r²SCAN+rVV10": -2.72, "HSE06-D3(BJ)": -2.76, "rev-vdW-DF2": -3.14, "RPBE": -3.91}, "agreement": "The slab's 3 methods with dispersion agree on the sign, and span 0.42 eV, or 15% of r²SCAN+rVV10's value. RPBE, without dispersion, has the same sign as r²SCAN+rVV10.", "zero_point_term_to_add_eV": {"r²SCAN+rVV10": 0.04}}], "states": {"about": "All of these are r²SCAN+rVV10's, unless a key names another method. An atom's number is its place in the cell, and a bonded neighbour is any atom within about 1.3 times the sum of the covalent radii, which at a saddle can be a mere contact. Bader's charges are left out where their basins were doubtful, and on a slab with covalent bonds between like atoms, where their signs can mislead. Löwdin's are on another scale, and are too positive by the electrons that their orbitals miss, as their mean shows. Atoms' moments are Hirshfeld's. A slab's gap and edges are those of the whole thin slab at its k-points, surface states and underside included, so they aren't the material's own. Those points omit Γ, so they can overstate even the slab's gap, and serve only to compare states. Where a molecule has no bound empty level, its LUMO is a state of its box. The dipole is the whole cell's, and is positive where its positive end is on top.", "in_order": [{"state": "the surface before the step", "is": "a minimum", "lengths_Å": {"Ge49–Ge41": 2.43}, "bonded_neighbours_Å": {"Ge41": "Ge49 2.43, Ge56 2.44, Ge36 2.45, Ge33 2.46", "Ge49": "F73 1.70, F81 1.76, F83 1.77, F84 2.23, Ge41 2.43"}, "loewdin_charges_e": {"Ge41": -0.07, "Ge49": 1.49, "mean of all atoms": 0.03}, "gap_eV": {"r²SCAN+rVV10": 1.45, "HSE06-D3(BJ)": 1.86}, "band_edges_from_the_vacuum_eV": {"r²SCAN+rVV10": {"highest_filled": -7.46, "lowest_empty": -6.01}, "HSE06-D3(BJ)": {"highest_filled": -7.78, "lowest_empty": -5.92}}, "dipole_e_Å": -1.85}, {"state": "the arriving gas", "is": "an atom of F", "bonded_neighbours_Å": {"F85": "none"}, "loewdin_charges_e": {"F85": 0.0, "mean of all atoms": 0.0}, "moments_muB": {"molecule": 1.0, "F85": 1.0}}, {"state": "the surface after the step", "is": "a minimum", "bonded_neighbours_Å": {"Ge41": "Ge56 2.45, Ge36 2.45, Ge33 2.46"}, "loewdin_charges_e": {"Ge41": 0.1, "mean of all atoms": 0.03}, "moments_muB": {"cell": 1.0, "Ge41": 0.47}, "gap_eV": {"r²SCAN+rVV10": 0.73, "HSE06-D3(BJ)": 1.06}, "band_edges_from_the_vacuum_eV": {"r²SCAN+rVV10": {"highest_filled": -7.05, "lowest_empty": -6.32}, "HSE06-D3(BJ)": {"highest_filled": -7.3, "lowest_empty": -6.24}}, "dipole_e_Å": -1.68}, {"state": "the leaving gas", "is": "a molecule of GeF₄", "lengths_Å": {"Ge49–F85": 1.69}, "bonded_neighbours_Å": {"Ge49": "F83 1.69, F73 1.69, F81 1.69, F85 1.69", "F85": "Ge49 1.69"}, "loewdin_charges_e": {"Ge49": 2.04, "F85": -0.45, "mean of all atoms": 0.05}, "homo_lumo_gap_eV": {"r²SCAN+rVV10": 8.29, "HSE06-D3(BJ)": 9.84}}]}, "structures": {"about": "Positions in Å of the reacting groups and the atoms that hold them, with the vacuum along +z. The minima and saddles are r²SCAN+rVV10's. The slab is periodic in its plane, so two bonded atoms may be printed a cell apart.", "the surface before the step": "Ge33 2.83 5.67 12.69; Ge36 5.70 2.83 12.55; Ge41 4.18 4.08 14.00; Ge49 5.57 4.69 15.89; Ge56 3.24 2.20 15.23; F73 5.23 5.62 17.27; F81 5.74 3.07 16.57; F83 7.30 4.86 15.56; F84 5.72 6.67 14.89", "the surface after the step": "Ge33 2.83 5.63 12.69; Ge36 5.65 2.89 12.53; Ge41 4.31 4.24 14.07; Ge56 3.36 2.32 15.28; F84 6.20 6.02 14.95"}, "notes_on_the_results": {"doubts": ["One of the potential's lowest adsorbed complexes reacted as DFT relaxed it, by this step or another, so there may be a way with no barrier."]}, "run_times": ["r²SCAN+rVV10 relaxation, with the learned potential PET-MAD choosing the steps, 12 runs (80 to 85 atoms): 45 to 3,111 s each on 16 vCPUs (AMD EPYC, Intel Xeon, Intel Xeon 6975P-C).", "r²SCAN+rVV10 single point, with a search for lower electronic states, 14 runs (80 to 85 atoms): 99 to 2,106 s each on 16 vCPUs (AMD EPYC, AMD EPYC 9755, Intel Xeon, Intel Xeon 6975P-C).", "search for the lowest product with the learned potential PET-MAD and D3(BJ), 3 runs (82 to 85 atoms): 89 to 261 s each on 16 vCPUs (AMD EPYC).", "r²SCAN+rVV10 relaxation of a molecule in the DFT code, with the learned potential PET-MAD choosing the steps, 4 runs (1 to 5 atoms): 16 to 31 s each on 8 vCPUs (AMD EPYC, AMD EPYC 9755).", "r²SCAN+rVV10 single point of a molecule in the DFT code, with a search for lower electronic states, 4 runs (1 to 5 atoms): 15 to 33 s each on 8 vCPUs (AMD EPYC, AMD EPYC 9755).", "relaxations with the learned potential PET-MAD and D3(BJ) (84 atoms): 123 s on 8 vCPUs (Intel Xeon).", "search for the step's paths with the learned potential PET-MAD and D3(BJ), 2 runs (85 atoms): 480 to 1,677 s each on 16 vCPUs (AMD EPYC).", "starts for a second search with the learned potential PET-MAD and D3(BJ), 2 runs (85 atoms): 105 to 225 s each on 8 vCPUs (AMD EPYC).", "searches for saddles and their ends with a learned potential, and not DFT, 2 runs (85 atoms): 182 to 246 s each on one shared H100.", "single points on a second search's paths with the learned potential PET-MAD and D3(BJ), 2 runs (85 atoms): 39 to 56 s each on 4 vCPUs (AMD EPYC, Intel Xeon).", "r²SCAN+rVV10 search for saddles and their ends in the DFT code, with the learned potential PET-MAD choosing the steps, 3 runs (85 atoms): 7,451 to 26,712 s each on 16 vCPUs (AMD EPYC, Intel Xeon 6975P-C, Intel Xeon Platinum 8488C).", "first guesses at the step's saddles with the learned potential PET-MAD and D3(BJ) (85 atoms): 213 s on 16 vCPUs (AMD EPYC).", "relaxations with a learned potential, and not DFT (80 atoms): 17 s on one shared H100.", "checks of the proposed structures with the learned potential PET-MAD and D3(BJ) (85 atoms): 26 s on 8 vCPUs (AMD EPYC).", "rev-vdW-DF2 single point of a molecule in the DFT code, with a search for lower electronic states, 2 runs (1 to 5 atoms): 17 to 19 s each on 8 vCPUs (AMD EPYC, Intel Xeon).", "RPBE single point of a molecule in the DFT code, with a search for lower electronic states, 2 runs (1 to 5 atoms): 8 to 11 s each on 8 vCPUs (AMD EPYC).", "HSE06-D3(BJ) single point of a molecule in the DFT code, with a search for lower electronic states, 2 runs (1 to 5 atoms): 10 to 15 s each on 8 vCPUs (AMD EPYC).", "rev-vdW-DF2 single point, with a search for lower electronic states, 3 runs (80 to 85 atoms): 180 to 204 s each on 16 vCPUs (Intel Xeon 6975P-C).", "RPBE single point, with a search for lower electronic states, 3 runs (80 to 85 atoms): 120 to 206 s each on 16 vCPUs (Intel Xeon 6975P-C).", "HSE06-D3(BJ) single point, with a search for lower electronic states, 3 runs (80 to 85 atoms): 26 to 31 s each on one H100.", "r²SCAN+rVV10 force constants by finite differences in the DFT code, 4 runs (80 to 85 atoms): 727 to 2,231 s each on 16 vCPUs (Intel Xeon 6975P-C).", "r²SCAN+rVV10 force constants by finite differences in the DFT code, 2 runs (1 to 5 atoms): 24 to 125 s each on 8 vCPUs (AMD EPYC, Intel Xeon).", "search for open lines to the bond with the learned potential PET-MAD and D3(BJ) (85 atoms): 829 s on 16 vCPUs (AMD EPYC).", "r²SCAN+rVV10 search for a direct attack in the DFT code, with the learned potential PET-MAD choosing the steps, 5 runs (85 atoms): 4,770 to 6,075 s each on 16 vCPUs (Intel Xeon 6975P-C)."]}